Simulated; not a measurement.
{"formula": "KNpH2Cl8", "space_group": "P-1", "property": "effective masses", "method": {"name": "r²SCAN+rVV10 without spin–orbit coupling or phonons, as the bare bands' conductivity masses, averaged over each edge's carriers at 300 K", "program": "The DFT code and BoltzTraP2 26.3.1"}, "notes": ["A carrier's mass is the harmonic mean over directions.", "The distance to the next band is the least at one k-point, among the states within 0.1 eV of the edge.", "The moments are held in their order, which a real crystal may have lost at 300 K. Another order, even of nearly the same energy, can halve or double a heavy mass.", "Values are capped at 50 mₑ. A heavier mass is only rough, and the interpolation's noise can make it far too light.", "In reality an actinide's 5f bands are much changed by spin–orbit coupling and by correlation, which are left out, so the figures for any edge that is made of them are only a rough guide.", "The remaining notes are on the crystal's structure and ground state.", "A partly filled 5f shell has several states in r²SCAN, and a calculation can end in one that is up to 0.1 eV per atom above the lowest, with another gap and another ranking of the magnetic orders.", "The ground state's moments on neptunium are the spins alone, without the orbital moments that spin–orbit coupling brings. The real moments on neptunium, and their order, may be quite different, or they may vanish.", "r²SCAN puts the filled 5f levels of neptunium too high and the empty ones too low, so the real gap may be much wider than r²SCAN's, as it was by 1.5 to 2 eV in our tests of three dioxides.", "With spin–orbit coupling a gap in r²SCAN+rVV10 is usually too narrow, so it needn't be nearer the real one than the gap without.", "r²SCAN+rVV10 can choose the wrong magnetic order, or give one to a crystal that really has none."], "caution": "Some of these results are doubtful; see the notes after them.", "values": {"electron_mass_mₑ": 32, "electron_masses_by_direction_mₑ": {"at 3° from c": 17, "at 2° from a": 27, "normal to the ac plane": "over 50"}, "electron_mass_within_layers_mₑ": 35, "electron_density_of_states_mass_mₑ": 16, "effective_density_of_conduction_states_at_300_K_per_cm3": 1.5e+21, "distance_to_the_next_conduction_band_of_its_spin_eV": 0.03, "hole_mass_mₑ": 47, "hole_masses_by_direction_mₑ": {"along a": 17, "along c": "over 50", "normal to the ac plane": "over 50"}, "hole_mass_within_layers_mₑ": "over 50", "hole_density_of_states_mass_mₑ": 13, "effective_density_of_valence_states_at_300_K_per_cm3": 1.2e+21, "distance_to_the_next_valence_band_of_its_spin_eV": 0.33}, "structure": {"cell": {"a": 6.54, "b": 6.663, "c": 7.191, "alpha": 78.58, "beta": 89.44, "gamma": 85.68}, "sites": [["K", "1a", 0, 0, 0], ["Np", "1g", 0, 0.5, 0.5], ["H", "2i", 0.3688, 0.1798, 0.289], ["Cl", "2i", 0.2186, 0.1593, 0.5843], ["Cl", "2i", 0.2863, 0.6611, 0.3051], ["Cl", "2i", 0.1286, 0.6086, 0.7878], ["Cl", "2i", 0.4083, 0.1937, 0.11]], "relaxed_in": "r²SCAN+rVV10", "starting_structure": "a calculated one from the Alexandria database"}, "ground_state": {"method": "r²SCAN+rVV10", "program": "dft", "energy_above_hull_meV_per_atom": 11, "magnetic_order": "antiferromagnetic"}, "notes_on_the_results": {"notes": ["Electrons: 17.4 mₑ at 3° from c, 27.0 at 2° from a and over 7000 normal to the ac plane, with a harmonic mean of 31.7. Within the layers the mass runs from 17.4 mₑ along c to 2900 at 4° from the normal to the ac plane, with a harmonic mean of 34.6, or 25.8 with the heavier counted as 50. Their density-of-states mass, with all bands and valleys, is 15.6 mₑ. At the edge's own wavevector, the next band of its spin lies 0.04 eV higher. Among the states within 0.1 eV of the edge, that vertical distance falls to about 0.03 eV.", "Holes: 16.9 mₑ along a, 270 along c and 2200 normal to the ac plane, with a harmonic mean of 47.4. Within the layers the mass runs from 270 mₑ along c to 1300 at 4° from the normal to the ac plane, with a harmonic mean of 450. Their density-of-states mass, with all bands and valleys, is 13.0 mₑ. At the edge's own wavevector, the next band of its spin lies 0.40 eV lower. Among the states within 0.1 eV of the edge, that vertical distance falls to about 0.33 eV.", "The gap of these bands, 1.11 eV, is well under HSE06's, 2.62, so their edges may be other states than the real ones, or have other shapes.", "The magnetic cell is twice as large as the crystal's primitive cell. That folds the bands, so the next band can be the same one, brought from another wavevector.", "The remaining notes are on the crystal's structure and ground state.", "The crystal's relaxation moved far from the starting structure."], "on_the_method": {"known_error": "We have no test on magnets or on bands as narrow as its electrons' and holes', whose masses depend strongly on the functional, and whose real carriers often hop as small polarons."}}, "run_times": {"this_property": ["r²SCAN+rVV10 single point with band energies, 4 runs (24 atoms, 72 k-points, spin-polarised): from 2.0 min (bands at 51 k-points) to 4.2 min (bands at 320 k-points) on 16 vCPUs, summing to 11 min.", "BoltzTraP2, band interpolation and Boltzmann transport (24 atoms, 12 bands, 137 irreducible k-points): 5 s on 4 vCPUs (AMD EPYC).", "Together these used 2.9 vCPU-hours."]}}